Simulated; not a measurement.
{"formula": "KPrTe4", "space_group": "P4/nbm", "property": "orbital make-up of the electronic states", "method": {"name": "r²SCAN+rVV10, with Löwdin's projections of the states", "program": "our DFT code", "known_error": "In our tests on 61 crystals, our DFT code and VASP agreed within 0.05 eV on a centre and 1 point on a share nine times in ten, but another choice of orbitals often changes a share by 10 to 60% of itself, and typically moves a centre by 0.1 eV, or by 0.3 for an early metal's d and 0.7 for a metal's p."}, "notes": ["Our DFT code projects the states on free atoms' orbitals, made orthogonal by Löwdin's method, and our own script averages over energy, so counts and shares are approximate.", "A shell's centre is the mean energy of the middle 80% of its filled states, over all its element's atoms, and its marks are the means around their 10% and 90% points. Its count includes its share of the bonds, so a formally empty shell has one too.", "Energies are from the valence-band top, and states are counted down to −17 eV. A shell may have gaps between its marks, so its centre is a mean and needn't be a level. Weight in a distant band can pull a mark far out, and the centre too.", "The shares of the highest filled and the lowest empty state are means over any states that are degenerate with them. Those within 0.3 eV can differ, since a flatter band nearby can outweigh that state.", "The rest of the states lies in shells that aren't named, such as most elements' outer s, or in no orbital, as between the atoms. Most metals' empty p shells aren't projected on, so their neighbours' counts and shares take in part of that weight.", "The d shell of Pr is wide enough to take in part of the neighbours' states, so its weight in the filled states can be too high.", "These states are calculated without spin–orbit coupling, which would split Te 5p.", "The remaining notes are on the crystal's structure and ground state.", "Pr is calculated as trivalent, with its 4f electrons held in the core, so their moment and levels are left out. Its PAW file is pslibrary's, regenerated with an added f projector that was set by agreement with VASP.", "Without spin–orbit coupling, a narrow gap in r²SCAN+rVV10 of a compound of Sb, Te, Hg or Tl can be too wide as well as too narrow.", "The ground state's values with spin–orbit coupling are our DFT code's without it, plus the changes that VASP finds in r²SCAN, since our DFT code can't add it with our PAW files that hold 4f electrons in the core."], "structure": {"origin_choice": 2, "cell": {"a": 6.946, "c": 8.707}, "sites": [["K", "2a", 0.25, 0.25, 0], ["Pr", "2b", 0.25, 0.25, 0.5], ["Te", "8m", 0.1078, 0.8922, 0.2789]], "relaxed_in": "r²SCAN+rVV10", "starting_structure": "a measured one from the Crystallography Open Database"}, "values": {"filled_shells": {"K 3p": {"electrons_per_atom": 6.0, "centre_eV": -14.55, "lower_mark_eV": -14.6, "upper_mark_eV": -14.5}, "Pr 5d": {"electrons_per_atom": 2.0, "centre_eV": null, "lower_mark_eV": null, "upper_mark_eV": -1.3}, "Te 5s": {"electrons_per_atom": 1.8, "centre_eV": -11.3, "lower_mark_eV": -12.6, "upper_mark_eV": -9.2}, "Te 5p": {"electrons_per_atom": 4.4, "centre_eV": -2.83, "lower_mark_eV": -4.9, "upper_mark_eV": -1.3}}, "shares_within_0.3_eV_of_the_valence_band_top_percent": {"Te 5p": 86, "Pr 5d": 13, "the rest": 1}, "shares_within_0.3_eV_of_the_conduction_band_bottom_percent": {"Te 5p": 62, "Pr 5d": 24, "Te 5s": 7, "the rest": 7}, "shares_of_the_highest_filled_state_percent": {"Te 5p": 86, "Pr 5d": 13, "the rest": 1}, "shares_of_the_lowest_empty_state_percent": {"Te 5p": 58, "Pr 5d": 25, "Te 5s": 10, "the rest": 6}}, "ground_state": {"method": "r²SCAN+rVV10", "program": "our DFT code", "energy_above_hull_meV_per_atom": 0, "magnetic_order_without_4f_moments": "none"}, "notes_on_the_results": {"notes": ["Part of Pr 5d lies far down, among the s bands, which pull its lower mark down to −9.2 eV, and can pull its centre too, which comes out at −3.09 eV, so neither is given as a value.", "The highest energy at which K 3p holds most of the states is −14.49 eV, and the next band begins 1.35 eV above that."]}, "run_times": {"this_property": ["Our DFT code, r²SCAN+rVV10 single point with density of states (12 atoms, 100 k-points, 448-point k-mesh for the density of states): 25 s on 16 vCPUs (AMD EPYC)."]}}